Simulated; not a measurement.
{"step": "AlClI2* → AlI2* + Cl*", "face": "NiAl(110)", "about": "Part of a network of reactions for the thermal atomic layer deposition of NiAl on itself. The slab was cut from the crystal at rev-vdW-DF2's lattice (a = 2.881 Å), and is 6.2 Å thick, with its lowest 50% of atoms held and Al and Ni outermost. In rev-vdW-DF2 it had the lowest surface energy of 8 endings of 5 low-index faces that aren't polar, each in its smallest cell, at chemical potentials midway between those of the film's equilibria with its two neighbouring solids. In rev-vdW-DF2's tests of this slab with Cl, CO and an adatom, a finer k-mesh than the energies' moved an energy of adsorption by up to 0.02 eV (1.2%), a wider cell (where the site was the same) by 0.01 eV (1.1%), and more held layers by 0.04 eV (2.9%), where the percentages are of those energies' mean size.", "method": "Plane-wave PAW DFT in our DFT code. rev-vdW-DF2 made the structures and vibrations, from starts that learned potentials proposed, and r²SCAN+rVV10, optB88-vdW and RPBE are single points on those structures. optB88-vdW is close kin to rev-vdW-DF2, so their agreement shows little, and RPBE has no dispersion, so it binds large fragments too weakly. A star marks what is adsorbed. Each fragment is alone in its cell on a clean face, where a film that grows is crowded and rough. Energies are electronic, with no zero-point energy unless they say so. The slab is Al32Ni32, with its lowest 32 atoms held, in a cell of 0.94 nm² by 22.5 Å, with a dipole correction. Its k-mesh is 2×2 shifted for structures and 3×3 for energies, which are extrapolated from a Gaussian smearing of 0.2 eV. Each energy had a search for lower electronic states. rev-vdW-DF2's also tested for a magnet, and the other methods have spin only where it found one. Wavenumbers are with the slab held still, so by the reduced mass the stretch of a bond to one of its atoms is too low, by up to about half where that atom is much the lighter. Reactants and products are each at their lowest found, and apart, from runs that aren't among those timed here. Free molecules and solids were relaxed in rev-vdW-DF2 too, in cells and meshes of their own, and each method has one cutoff for them and the slab. Atoms count as bonded within 1.22 times the sum of their covalent radii plus 0.1 Å, and hollows of different stacking aren't told apart.", "search": "The learned potential PET-MAD began 18 scans and 40 guesses with the bonds half made, and refined the lowest, which it also tried at 24 other places. Another learned potential climbed from 32 copies of the lowest tops. DFT tried 2 of the lowest paths, and a lower one may exist. Moves between sites and conformers are taken to be faster than the step. One calculator jumped between all these structures, which is the likely cause of any warning on its trajectory's energy.", "known_errors": ["Against 15 barriers of small molecules on Ru, Rh, Ir and NiAl, derived from measurements (three are those of functionals that match molecular beams, one of them RPBE), the mean absolute error was 0.41 eV (46% of the mean size) in rev-vdW-DF2, 0.50 (55%) in r²SCAN+rVV10, 0.35 (39%) in optB88-vdW and 0.16 (18%) in RPBE. On average rev-vdW-DF2 put the 7 from the gas 0.56 eV (77%) too low, the 5 splittings on the surface 0.29 eV (31%) too low and the 3 recombinations 0.28 eV (22%) too high. In rev-vdW-DF2, 29 differences between them of over 0.2 eV (0.87 on average) were 58% off, and 86% had the right sign. So rev-vdW-DF2 missed our pass mark (0.2 eV and 25%, with differences under 50% off and 85% right in sign). RPBE met it. Trends between faces are barely tested. No measured case had a halogen, a precursor or a large ligand, or was on Mo or a silicide.", "In all 26 whole reactions that were checked against tabulated enthalpies (of metal halides, carbonyls and RuO₄), all four methods put the way from the gaseous precursor to the film too far uphill, by a mean 1.6 to 1.9 eV a molecule (47% to 57% of the mean size). Their spread doesn't show this error, and how it's shared among the steps is unknown.", "A random 162 steps were searched again on PET-MAD alone, about three times as hard and from another seed. In rev-vdW-DF2 its top was over 0.1 eV lower (about 14% of a typical barrier) in 24, and that much higher in 11. Only 10 of the lower ones were converged saddles that lead to the products, and those were at most 0.5 eV lower.", "As a test of the program alone, VASP made r²SCAN+rVV10 single points on the same structures for 1099 steps of smaller fragments without spin. Its barriers differed from our DFT code's by a mean 0.004 eV (0.6% of their mean size), and by at most 0.03."], "outcome": "The top is a saddle that was converged on DFT's forces, with a negative curvature along its mode. DFT relaxations from its two sides gave the structures before and after it. Those could stop at 0.05 eV/Å, so either may be a shelf and no true minimum.", "top_above_the_reactants_eV": {"rev-vdW-DF2": 0.42, "r²SCAN+rVV10": 0.46, "optB88-vdW": 0.4, "RPBE": 0.41, "range": "0.06 eV, 14% of their mean size (0.06 eV without RPBE)"}, "top_above_the_free_molecule_eV": {"rev-vdW-DF2": -1.52, "r²SCAN+rVV10": -1.63, "optB88-vdW": -1.54, "RPBE": -0.38, "range": "1.25 eV, 99% of their mean size (0.11 eV without RPBE)", "signs": "agree"}, "reaction_energy_eV": {"rev-vdW-DF2": 0.27, "r²SCAN+rVV10": 0.17, "optB88-vdW": 0.31, "RPBE": 0.29, "range": "0.14 eV, 54% of their mean size (0.14 eV without RPBE)", "signs": "agree"}, "rates": {"about": "By transition-state theory, at kT/h over the highest in free energy of the top and the two sides, with no tunnelling, diffusion or count of equivalent paths. Where two fragments meet, a constant is per site, and is to be multiplied by both coverages. The adsorbate's atoms vibrate harmonically on a rigid slab, with imaginary modes and those under 50 cm⁻¹ raised to that, which understates the entropy of what is loosely bound.", "°C": [200, 300, 400], "forward": {"rev-vdW-DF2_zero_point_change_to_the_top_eV": -0.01, "rev-vdW-DF2_prefactor_over_the_top_at_300_°C_per_s": "4.7e+12", "log10_rate_constant_per_s": {"rev-vdW-DF2": [8.3, 9.1, 9.7], "r²SCAN+rVV10": [7.9, 8.8, 9.4], "optB88-vdW": [8.5, 9.3, 9.8], "RPBE": [8.4, 9.2, 9.7], "range": [0.6, 0.5, 0.4], "range_without_RPBE": [0.6, 0.5, 0.4]}}, "backward": {"rev-vdW-DF2_zero_point_change_to_the_top_eV": -0.01, "rev-vdW-DF2_prefactor_over_the_top_at_300_°C_per_s": "4.7e+12", "log10_rate_constant_per_s": {"rev-vdW-DF2": [11.1, 11.4, 11.6], "r²SCAN+rVV10": [9.7, 10.2, 10.6], "optB88-vdW": [11.8, 11.9, 12.1], "RPBE": [11.4, 11.6, 11.8], "range": [2.1, 1.7, 1.5], "range_without_RPBE": [2.1, 1.7, 1.5]}}, "from_the_gas": {"about": "Of an ideal gas that is trapped at every collision, and then either leaves or takes this step, on 15 sites a nm².", "collisions_per_site_and_s_at_10_Pa": [4500.0, 4100.0, 3800.0], "log10_chance_per_collision": {"rev-vdW-DF2": [0.0, 0.0, 0.0], "r²SCAN+rVV10": [0.0, 0.0, 0.0], "optB88-vdW": [0.0, 0.0, 0.0], "RPBE": [-1.0, -1.5, -1.9], "range": [1.0, 1.5, 1.9], "range_without_RPBE": [0.0, 0.0, 0.0]}}}, "in_rev-vdW-DF2": {"apart": {"AlClI2*": "Al to 2 Al and 1 Ni; Cl to 1 Al; I to 1 Al; I to 1 Ni", "AlI2*": "Al to 2 Al and 2 Ni", "Cl*": "Cl to 1 Al and 2 Ni"}, "along_the_path": {"before": {"eV_against_the_top_on_the_structures_mesh": -0.42, "parting_Al1–Cl2_Å": 2.21, "bonded": "Al to 2 Al and 1 Ni; Cl to 1 Al; I to 1 Ni; I to 1 Al"}, "top": {"eV_against_the_top_on_the_structures_mesh": 0.0, "parting_Al1–Cl2_Å": 3.21, "bonded": "Al to 2 Al and 2 Ni; Cl to 1 Al"}, "after": {"eV_against_the_top_on_the_structures_mesh": -0.15, "parting_Al1–Cl2_Å": 4.62, "bonded": "Al to 2 Al and 2 Ni; Cl to 2 Al and 1 Ni; I to 1 Al"}}, "at_the_top": {"bonds_to_the_slab_Å": {"Al1–Ni(s)": [2.45, 2.46], "Al1–Al(s)": [2.84, 2.87], "Cl2–Al(s)": [2.25]}, "own_bonds_Å": {"Al1–I3": 2.56, "Al1–I4": 2.56}, "bader_charge_e": -0.39, "bader_charges_e": {"Al1": 1.66, "Cl2": -0.77, "I3": -0.64, "I4": -0.65}, "work_function_eV": {"clean": 4.89, "with_it": 5.24}, "d_band_centre_of_the_bonded_atoms_when_clean_eV": -1.53, "largest_move_of_a_slab_atom_Å": 0.17, "wavenumbers_cm-1": "36i 15 22 29 45 52 54 82 109 248 326 342", "structure_Å": "Al1 0.00 0.00 1.89; Cl2 0.66 3.12 2.28; I3 -2.09 0.55 3.26; I4 1.88 -1.05 3.28; Al(s) -1.70 1.22 -0.04; Al(s) 1.80 -1.24 0.02; Ni(s) 0.80 1.03 -0.18; Ni(s) -0.74 -1.15 -0.16; Al(s) 0.04 3.52 0.16"}}, "notes": ["No barrier was sought between the gas and its adsorbed state."], "doubts": ["Some of these results are doubtful; see the notes after them."], "notes_on_the_results": {"doubts": ["AlClI2* has a pose 0.20 eV lower in rev-vdW-DF2 that counts as broken, though its Al–I distance is only 3.44 Å, so its energy depends on where a bond is taken to end."]}, "run_times": ["a search for a fragment's poses with the learned potential PET-MAD (68 atoms): 359 s on 16 vCPUs (AMD EPYC).", "a search for a step's saddles with the learned potential PET-MAD (68 atoms): 781 s on 16 vCPUs (AMD EPYC).", "rev-vdW-DF2 search for a saddle and its ends in our DFT code, with the learned potential PET-MAD choosing the steps, 2 runs (68 atoms): 396 to 1,332 s each on 16 vCPUs (AMD EPYC).", "rev-vdW-DF2 relaxation of a slab in our DFT code (64 atoms): 23 s on 16 vCPUs (AMD EPYC).", "rev-vdW-DF2 single point on a slab in our DFT code, with a search for lower electronic states, 3 runs (64 to 68 atoms): 11 to 213 s each on 16 vCPUs (AMD EPYC).", "r²SCAN+rVV10 single point on a slab in our DFT code, with a search for lower electronic states, 2 runs (64 to 68 atoms): 71 to 137 s each on 16 vCPUs (AMD EPYC).", "optB88-vdW single point on a slab in our DFT code, with a search for lower electronic states, 2 runs (64 to 68 atoms): 18 to 39 s each on 16 vCPUs (AMD EPYC).", "RPBE single point on a slab in our DFT code, with a search for lower electronic states, 2 runs (64 to 68 atoms): 17 to 33 s each on 16 vCPUs (AMD EPYC).", "searches for saddles and their ends with a learned potential, and not DFT (68 atoms): 16 s on one shared H100.", "rev-vdW-DF2 force constants of an adsorbate by finite differences in our DFT code (68 atoms): 267 s on 16 vCPUs (AMD EPYC)."]}